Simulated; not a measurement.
{"formula": "Cu7P12S9Br7", "space_group": "P6_3mc", "property": "electric field gradients and quadrupole couplings", "method": {"name": "r²SCAN", "program": "dft", "known_error": "In our tests on 74 crystals, 83 quadrupole couplings of various elements lay typically 10% from the measured ones, and within 25% four times in five, though small ones can be far off."}, "notes": ["The gradients are for atoms at rest. Vzz is the tensor's principal value of largest size. A coupling is the size of eQVzz/h, for the isotope's tabulated quadrupole moment Q (Stone, IAEA, INDC(NDS)-0833, 2021). A site's number counts its element's sites in the structure's order.", "The remaining notes are on the crystal's structure and ground state.", "r²SCAN puts Cu's and Ag's filled d levels too high, so such a compound's gap is typically 0.6 to 1.1 eV too narrow, and can close."], "caution": "Some of these results are doubtful; see the notes after them.", "structure": {"cell": {"a": 16.816, "c": 6.516}, "sites": [["Cu", "2b", "1/3", "2/3", 0], ["Cu", "6c", 0.0812, 0.9188, 0.0294], ["Cu", "6c", 0.4527, 0.5473, 0.5194], ["P", "6c", 0.1507, 0.8493, 0.1373], ["P", "6c", 0.2607, 0.7393, 0.12], ["P", "12d", 0.1681, 0.4749, 0.3957], ["S", "6c", 0.2048, 0.7952, 0.9209], ["S", "12d", 0.072, 0.3394, 0.3216], ["Br", "2b", "1/3", "2/3", 0.6333], ["Br", "6c", 0.0779, 0.9221, 0.6524], ["Br", "6c", 0.468, 0.532, 0.887]], "relaxed_in": "r²SCAN", "starting_structure": "a calculated one from the Open Quantum Materials Database"}, "values": {"sites": {"Cu1": {"Vzz_1e21_V_per_m2": 1.08, "asymmetry": 0.0, "Vzz_axis": "along c (towards a neighbouring Br)", "isotope": "63Cu", "quadrupole_coupling_size_MHz": 5.73, "highest_NQR_line_MHz": 2.86}, "Cu2": {"Vzz_1e21_V_per_m2": -0.58, "asymmetry": 0.06, "Vzz_axis": "at 41° to its shortest bond (to P)", "isotope": "63Cu", "quadrupole_coupling_size_MHz": 3.09, "highest_NQR_line_MHz": 1.55}, "Cu3": {"Vzz_1e21_V_per_m2": 1.81, "asymmetry": 0.63, "Vzz_axis": "at right angles to c", "isotope": "63Cu", "quadrupole_coupling_size_MHz": 9.63, "highest_NQR_line_MHz": 5.12}, "P1": {"Vzz_1e21_V_per_m2": -10.6, "asymmetry": 0.05}, "P2": {"Vzz_1e21_V_per_m2": 7.5, "asymmetry": 0.93}, "P3": {"Vzz_1e21_V_per_m2": 7.13, "asymmetry": 0.78}, "S1": {"Vzz_1e21_V_per_m2": -20.7, "asymmetry": 0.72, "isotope": "33S", "quadrupole_coupling_size_MHz": 34.7, "highest_NQR_line_MHz": 18.8}, "S2": {"Vzz_1e21_V_per_m2": -19.4, "asymmetry": 0.76, "isotope": "33S", "quadrupole_coupling_size_MHz": 32.6, "highest_NQR_line_MHz": 17.8}, "Br1": {"Vzz_1e21_V_per_m2": 23.3, "asymmetry": 0.0, "isotope": "79Br", "quadrupole_coupling_size_MHz": 174, "highest_NQR_line_MHz": 87.0}, "Br2": {"Vzz_1e21_V_per_m2": -19.1, "asymmetry": 0.04, "isotope": "79Br", "quadrupole_coupling_size_MHz": 143, "highest_NQR_line_MHz": 71.5}, "Br3": {"Vzz_1e21_V_per_m2": 21.3, "asymmetry": 0.9, "isotope": "79Br", "quadrupole_coupling_size_MHz": 159, "highest_NQR_line_MHz": 89.6}}}, "ground_state": {"method": "r²SCAN", "program": "dft", "energy_above_hull_meV_per_atom": 0, "magnetic_order": "none"}, "notes_on_the_results": {"notes": ["By Löwdin's projections, Cu1's d orbitals hold 9.74 electrons, and dxy + dx²−y² − (dxz + dyz)/2 − dz² is 0.00, with z along the axis of Vzz; Cu2's d orbitals hold 9.80 electrons, and dxy + dx²−y² − (dxz + dyz)/2 − dz² is +0.02, with z along the axis of Vzz; Cu3's d orbitals hold 9.76 electrons, and dxy + dx²−y² − (dxz + dyz)/2 − dz² is +0.03, with z along the axis of Vzz. These counts move charge from anions to cations, so they compare only between sites with like neighbours, and to about 0.03 electron. A positive imbalance makes Vzz more positive, but uneven p orbitals, which aren't counted, often outweigh it.", "Where the asymmetry is near 1, Vzz's sign and axis say little."]}, "run_times": {"this_property": ["r²SCAN single point with electric field gradients (70 atoms, 54 k-points): 95 s on 16 vCPUs (Intel Xeon).", "r²SCAN single point (70 atoms, 54 k-points): 3.5 min on 16 vCPUs (Intel Xeon).", "Together these used 81 vCPU-minutes."]}}